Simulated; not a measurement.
{"formula": "K2MoH7", "space_group": "C2/c", "property": "effective masses", "method": {"name": "r²SCAN without spin–orbit coupling or phonons, as the bare bands' conductivity masses, averaged over each edge's carriers at 300 K", "program": "The DFT code and BoltzTraP2 26.3.1", "known_error": "We have no test on magnets, whose masses depend strongly on the functional."}, "notes": ["A carrier's mass is the harmonic mean over directions.", "The distance to the next band is the least at one k-point, among the states within 0.1 eV of the edge.", "A density-of-states mass is that of one band with both spins which would hold as many carriers.", "The moments are held in their order, which a real crystal may have lost at 300 K. Another order, even of nearly the same energy, can halve or double a heavy mass.", "Values are capped at 50 mₑ. A heavier mass is only rough, and the interpolation's noise can make it far too light.", "Coordinates of k are in the reciprocal axes of the conventional cell.", "The remaining notes are on the crystal's structure and ground state.", "r²SCAN can choose the wrong magnetic order, or give one to a crystal that really has none."], "caution": "Some of these results are doubtful; see the notes after them.", "structure": {"cell": {"a": 12.434, "b": 6.228, "c": 6.661, "beta": 121.55}, "sites": [["K", "8f", 0.1699, 0.022, 0.1459], ["Mo", "4e", 0, 0.4844, 0.25], ["H", "4e", 0, 0.2005, 0.25], ["H", "8f", 0.0614, 0.4004, 0.0513], ["H", "8f", 0.1027, 0.2967, 0.8012], ["H", "8f", 0.1537, 0.3807, 0.4282]], "relaxed_in": "r²SCAN", "starting_structure": "a calculated one from the Alexandria database"}, "values": {"electron_mass_mₑ": 1.6, "electron_masses_by_direction_mₑ": {"along c": 0.55, "along b": 28, "normal to the bc plane": "over 50"}, "electron_density_of_states_mass_mₑ": 7.1, "effective_density_of_conduction_states_at_300_K_per_cm3": 4.7e+20, "conduction_bottom_at": "zone-boundary point k = (0.5, 0.5, −0.5)", "distance_to_the_next_conduction_band_of_its_spin_eV": 0.0, "distance_to_the_conduction_bottom_of_the_other_spin_eV": 1.51, "hole_mass_mₑ": 2.4, "hole_masses_by_direction_mₑ": {"along c": 0.8, "along b": "over 50", "normal to the bc plane": "over 50"}, "hole_density_of_states_mass_mₑ": 8.2, "effective_density_of_valence_states_at_300_K_per_cm3": 5.9e+20, "valence_top_at": "Γ", "distance_to_the_next_valence_band_of_its_spin_eV": 0.01, "distance_to_the_valence_top_of_the_other_spin_eV": 1.71}, "ground_state": {"method": "r²SCAN", "program": "dft", "energy_above_hull_meV_per_atom": 4, "magnetic_order": "ferromagnetic", "kind_of_order_is_decided_in_this_method": false}, "notes_on_the_results": {"notes": ["Electrons, whose edge lies at the zone-boundary point k = (0.5, 0.5, −0.5): 0.55 mₑ along c, 27.7 along b and 130 normal to the bc plane, with a harmonic mean of 1.61. Their density-of-states mass, that of one band with both spins which would hold as many carriers as all their valleys do, is 7.06 mₑ. At the edge's own wavevector, the next band of its spin lies 0.01 eV higher. Among the states within 0.1 eV of the edge, that vertical distance falls to zero. The other spin's edge lies about 1.51 eV higher.", "Holes, whose edge lies at Γ: 0.80 mₑ along c, 250 along b and 350 normal to the bc plane, with a harmonic mean of 2.38. Their density-of-states mass, that of one band with both spins which would hold as many carriers as all their valleys do, is 8.17 mₑ. At the edge's own wavevector, the next band of its spin lies 0.05 eV lower. Among the states within 0.1 eV of the edge, that vertical distance falls to about 0.01 eV. The other spin's edge lies about 1.71 eV lower.", "HSE06 puts the valence top at zone-boundary point k = (1, 0, 0), so the holes' masses may differ from these.", "The gap of these bands, 0.92 eV, is well under HSE06's, 1.76, so their edges may be other states than the real ones, or have other shapes.", "The remaining notes are on the crystal's structure and ground state.", "The magnetic order is undecided, since the lowest states are too close to rank with confidence.", "Without a U, the gap in r²SCAN of a compound with moments on an open d shell can be several times too narrow."]}, "run_times": {"this_property": ["r²SCAN single point with band energies, 6 runs (20 atoms, 6×6×6 k-mesh, spin-polarised): from 9 s (bands at 72 k-points) to 33 s (bands at 320 k-points) on 16 vCPUs, summing to 1.9 min.", "BoltzTraP2, band interpolation and Boltzmann transport (20 atoms, 4 bands, 590 irreducible k-points): 7 s on 4 vCPUs (AMD EPYC).", "Together these used 30 vCPU-minutes."]}}